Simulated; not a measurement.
{"formula": "PbMn2SnO6", "space_group": "R3", "property": "relaxed structure and formation energy", "method": {"name": "r²SCAN+U (U = 1.7 eV on Mn)", "program": "dft", "known_error": "On oxides and halides with a U in our tests, it missed measured formation enthalpies by 0.03 eV per atom and volumes by 1% on average. Its competing phases and elements may have used any of our builds. Put on one zero, their energies agreed within 0.13 meV per atom in nine of ten, but about one magnetic run in fifty ended in another state."}, "notes": ["A learned potential took the relaxation's first steps, and DFT finished it. No distortion of lower symmetry was looked for, except any that an order of spins or orbitals brings, so the crystal may be unstable against one.", "The values with spin–orbit coupling rest on a further run, with no atom moved and the spins started along c. All the others leave it out. In our tests on four compounds of Pb, formation energies lay 0.12 eV per atom below measured enthalpies on average without the coupling, and 0.03 below with it.", "The hull is built from a list of measured and predicted phases of these elements, in the same method. Most of those were relaxed by a learned potential and then loosely by DFT, which in a few left the potential's cell as it was.", "The energies of the metals with a U, and of O₂, F₂ and Cl₂, each have a shift that is fitted to measured formation enthalpies.", "A label such as Mn1 counts that element's sites, in the structure's order.", "The formation energy is relative to fcc Pb, Mn's fitted energy, grey Sn and O₂'s fitted energy.", "Our list of phases has no other structure of this formula, so none was compared.", "In our tests on oxides of divalent Mn or Ni, the gap in r²SCAN with a U was mostly too narrow, by up to 1.8 eV.", "r²SCAN+U can choose the wrong magnetic order, or give one to a crystal that really has none."], "structure": {"cell": {"a": 5.351, "c": 14.801}, "sites": [["Pb", "3a", 0, 0, 0], ["Mn", "3a", 0, 0, 0.2211], ["Mn", "3a", 0, 0, 0.7365], ["Sn", "3a", 0, 0, 0.5291], ["O", "9b", 0.0342, 0.6767, 0.8071], ["O", "9b", 0.1058, 0.3356, 0.2912]], "relaxed_in": "r²SCAN+U (U = 1.7 eV on Mn)", "before_relaxation": {"source": "a calculated one from the Alexandria database", "space_group": "R3", "cell": {"a": 5.436, "c": 14.969}, "sites": [["Pb", "3a", 0, 0, 0], ["Mn", "3a", 0, 0, 0.2202], ["Mn", "3a", 0, 0, 0.7347], ["Sn", "3a", 0, 0, 0.5279], ["O", "9b", 0.0327, 0.6768, 0.8056], ["O", "9b", 0.103, 0.339, 0.2908]]}}, "values": {"formation_energy_eV_per_atom": -1.767, "energy_above_hull_meV_per_atom": 106, "band_gap_eV": 0.78, "gap_is_direct": false, "least_direct_gap_eV": 0.91, "density_g_per_cm3": 7.22, "volume_Å3_per_atom": 12.23, "magnetic_order": "ferromagnetic", "kind_of_order_is_decided_in_this_method": true, "net_moment_μB_per_formula_unit": 8.0, "formation_energy_with_spin_orbit_eV_per_atom": -1.732, "band_gap_with_spin_orbit_eV": 0.77, "dimensions_of_bonding": 3, "is_polar": true, "nearest_neighbours_Å": {"Mn–O": 1.9, "Sn–O": 2.07, "Pb–O": 2.43}, "neighbours": {"Pb": "6 O (3 at 2.43 and 3 at 2.64 Å) [3 more O at 3.07 Å]", "Mn1": "6 O (3 at 1.90 and 3 at 2.02 Å) [MnO₆ octahedron, angles 80 to 99°]", "Mn2": "6 O (3 at 2.11 and 3 at 2.28 Å) [MnO₆ octahedron, angles 73 to 101°]", "Sn": "6 O (3 at 2.07 and 3 at 2.11 Å)", "O1": "2 Mn at 2.02 and 2.11 Å, 1 Sn at 2.07 Å and 1 Pb at 2.64 Å", "O2": "2 Mn at 1.90 and 2.28 Å, 1 Sn at 2.11 Å and 1 Pb at 2.43 Å"}, "shortest_distances_of_other_pairs_Å": {"Mn–Sn": 3.07, "Pb–Mn": 3.26, "Pb–Sn": 3.7, "Mn–Mn": 3.82}, "lowest_mixture_of_other_formulas": [{"formula": "Mn3O4", "space_group": "I4_1/amd", "share_of_atoms": 0.35, "formation_energy_eV_per_atom": -2.061}, {"formula": "PbMnO3", "space_group": "R-3", "share_of_atoms": 0.25, "formation_energy_eV_per_atom": -1.699, "structure_is_from": "Alexandria"}, {"formula": "SnO2", "space_group": "P4_2/mnm", "share_of_atoms": 0.225, "formation_energy_eV_per_atom": -1.968, "structure_is_from": "the Materials Project"}, {"formula": "Pb2SnO4", "space_group": "P4_2/mbc", "share_of_atoms": 0.175, "formation_energy_eV_per_atom": -1.623, "structure_is_from": "the Materials Project"}], "energy_above_that_mixture_meV_per_atom": 106}, "notes_on_the_results": {"notes": ["Through its 6 O, Pb shares a face with 1 Mn, edges with 3 Mn, and corners with 3 Mn and 6 Sn. Through its 6 O, Mn1 shares a face with 1 Pb, edges with 3 Sn, and corners with 3 Pb and 6 Mn (Mn–O–Mn 135 to 157°). Through its 6 O, Mn2 shares a face with 1 Sn, edges with 3 Pb, and corners with 6 Mn (Mn–O–Mn 135 to 157°) and 3 Sn. Through its 6 O, Sn shares a face with 1 Mn, edges with 3 Mn, and corners with 6 Pb and 3 Mn.", "Occupations of the d shells' natural orbitals, out of 1 for each spin, with U = 1.7 eV on Mn: Mn1, majority 0.99 × 3, 0.57 × 2 and minority 0.27 × 2, 0.11 × 2, 0.09; Mn2, majority 0.99 × 3, 0.95 × 2 and minority 0.09 × 2, 0.04, 0.03 × 2.", "The band gap is indirect, from the zone-boundary point k = (0.5, 0, 0.5) to the zone-boundary point k = (0, 0.5, 1). Both edges of the gap belong to the majority spin. The least direct gap within one spin lies at the zone-boundary point k = (0, 0.5, 1). Here k is in the reciprocal axes of the conventional cell."]}, "run_times": {"relaxation_and_ground_state": ["The learned potential PET-OMat, first guess at the structure, which DFT may not use (10 atoms): 13 s on 4 vCPUs (AMD EPYC).", "r²SCAN+U single point, 5 runs (10 atoms, spin-polarised): from 17 s (196 k-points, light settings) to 37 s (7×7×7 k-mesh) on 4 vCPUs (Intel Xeon), summing to 1.8 min.", "r²SCAN+U single point, 9 runs (spin-polarised): from 14 s (20 atoms, 98 k-points, light settings) to 72 s (20 atoms, 200 k-points) on 16 vCPUs (Intel Xeon), summing to 5.3 min.", "r²SCAN+U relaxation, 5 runs (spin-polarised): from 20 s (10 atoms, 196 k-points, 9 steps) to 40 s (20 atoms, 36 k-points, 9 steps) on 16 vCPUs (Intel Xeon), summing to 2.4 min.", "r²SCAN+U single point with band energies, 2 runs (10 atoms, 400 k-points, spin-polarised): 14 s (bands at 14 k-points) and 27 s (bands at 172 k-points) on 16 vCPUs.", "r²SCAN+U single point with band energies (10 atoms, 100 k-points, bands at 15 k-points, spin-polarised): 30 s on 4 vCPUs (Intel Xeon).", "r²SCAN+U+SOC single point with band energies (10 atoms, 100 k-points, bands at 15 k-points): 24 s on 16 vCPUs (Intel Xeon).", "Together these used 2.5 vCPU-hours."]}}